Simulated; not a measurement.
{"material": "amorphous PYO₄ on InGaAs₂", "family": "amorphous insulators on silicon, germanium and other cubic channels", "design": {"channel": "InGaAs2", "host": "P", "guest": "Y", "share": 0.5, "nitrogen": 0}, "what": "one periodic stack of amorphous PYO₄ and InGaAs₂(001), with two interfaces", "formula": "Ga24In24Y24As40O108P24", "method": "A stack is periodic, with two abrupt interfaces on InGaAs₂(001), and has no native oxide, interlayer, hydrogen or fixed charge. Both of the channel's faces end in Ga and In. The insulator has just enough extra anions to take the electrons of the faces' cut bonds. The channel is an unstrained, ordered cell of eight atoms, and not a random alloy. The insulator was melted and quenched between the faces by the learned potential PET-MAD, with every mass set to 25 u, under restraints that keep the channel whole, its back bonds free of anions, the anions apart and the film unpolarised. Then r²SCAN relaxed it for up to about eight steps at one k-point, with the channel's inner planes held, and lined up the two sides by the potentials at their atoms. The insulator's edges are medians over 6 cells of the glass alone, which PET-MAD quenched and r²SCAN relaxed. They are from PBE0 with 1/ε∞ of exact exchange, in one snapshot of PET-MAD's zero-point and 300 K vibrations. The channel's edges are HSE06's at r²SCAN's lattice, with the valence edge raised as spin–orbit coupling raises r²SCAN's. The code is our DFT code, but for the channel's lattice and spin–orbit shift and the glass's ε∞, which are VASP's.", "check_against_measurements": {"summary": "This method failed its check, against internal photoemission from one group on 12 channels and photoemission from seven groups on silicon. Between channels, a change in the insulator's conduction edge over the channel's valence edge was 0.68 eV off (root mean square), where 0.5 was allowed and predicting no change gives 0.70. A change of insulator was 0.69 eV off for electrons, against 0.64, and 0.87 for holes, against 0.92. Without silica, both were about twice as far off as predicting no change. Against internal photoemission, the conduction edges of insulators other than silica lay 0.5 eV too low on silicon, on average, and 0.5 eV too high on germanium. Barriers for holes were 0.7 eV too high on average, and Al₂O₃'s and HfO₂'s on silicon 0.9 to 2.3 eV too high. Nine of the alloy channels weren't compared, SiGe among them. The channel's gap, which the barrier for electrons subtracts, is unchecked, as are the density, the permittivity and the bonds.", "properties": {}}, "caveats": ["The potential feels no long-range field, and it sets where the ions near the interface end up, and so the interface's dipole. Melting eight pairs again in r²SCAN moved their mean barriers by up to 0.7 eV, and the standard errors leave that out.", "A stack has a gap if r²SCAN gives it over 0.3 eV at its one k-point. The others are averaged in, and the mean is unsound if they are the majority.", "By our own rule, a cell is partly crystallised if its cations' strongest Bragg peak is over half a perfect crystal's. Glassy ones have 0.15 to 0.4 of it, and some lie between.", "The hybrid's gaps of these glasses can miss those of real films by about 2 eV either way. Silica's is 9.9 eV against a measured 8.9 (Afanas'ev and Stesmans, 2000)."], "this_stack": {"electron_barrier_ev": 4.225, "hole_barrier_ev": 3.327, "r2scan_gap_at_one_k_point_ev": 1.425}, "mean_of_all_stacks": {"electron_barrier_ev": 4.321, "hole_barrier_ev": 3.231, "percent_with_a_gap": 100.0}, "partly_crystallised": false, "strongest_bragg_peak_of_the_cations": 0.158, "mean_atom_of_the_channel_faces": {"bonds_to_insulator_anions": 2.0, "bonds_to_insulator_cations": 0.0, "bonds_along_the_face": 0.0, "share_with_under_four_bonds": 0.0}, "largest_force_left_ev_angstrom": 0.126, "quench_ps": 13.8, "structure_from_learned_potential": {"lattice_angstrom": [[11.782, 0.0, 0.0], [0.0, 11.782, 0.0], [0.0, 0.0, 33.519]], "sites_fractional": [["Ga", 0.0355, 0.9882, 0.4486], ["In", 0.292, 0.2973, 0.4354], ["Ga", 0.0042, 0.5054, 0.4221], ["In", 0.2317, 0.7043, 0.4479], ["Ga", 0.5002, 0.0459, 0.4422], ["In", 0.746, 0.2223, 0.4371], ["Ga", 0.5092, 0.4972, 0.4361], ["In", 0.7018, 0.7221, 0.4424], ["As", 0.127, 0.3711, 0.3896], ["As", 0.3888, 0.1415, 0.3916], ["As", 0.1286, 0.8601, 0.4006], ["As", 0.3875, 0.6265, 0.3973], ["As", 0.626, 0.3686, 0.3946], ["As", 0.9033, 0.1106, 0.3995], ["As", 0.6027, 0.885, 0.4021], ["As", 0.8715, 0.6422, 0.3948], ["Ga", 0.9988, 0.2426, 0.352], ["In", 0.2504, 0.9985, 0.3538], ["Ga", 0.0012, 0.7562, 0.3527], ["In", 0.2576, 0.5072, 0.3498], ["Ga", 0.5076, 0.2565, 0.349], ["In", 0.753, 0.9979, 0.3549], ["Ga", 0.4987, 0.7558, 0.3532], ["In", 0.7524, 0.5019, 0.3511], ["As", 0.1151, 0.125, 0.3075], ["As", 0.385, 0.375, 0.3075], ["As", 0.1151, 0.625, 0.3075], ["As", 0.385, 0.875, 0.3075], ["As", 0.6151, 0.125, 0.3075], ["As", 0.885, 0.375, 0.3075], ["As", 0.6151, 0.625, 0.3075], ["As", 0.885, 0.875, 0.3075], ["Ga", 0.0, 0.0, 0.2636], ["In", 0.25, 0.25, 0.2636], ["Ga", 0.0, 0.5, 0.2636], ["In", 0.25, 0.75, 0.2636], ["Ga", 0.5, 0.0, 0.2636], ["In", 0.75, 0.25, 0.2636], ["Ga", 0.5, 0.5, 0.2636], ["In", 0.75, 0.75, 0.2636], ["As", 0.1151, 0.375, 0.2197], ["As", 0.385, 0.125, 0.2197], ["As", 0.1151, 0.875, 0.2197], ["As", 0.385, 0.625, 0.2197], ["As", 0.6151, 0.375, 0.2197], ["As", 0.885, 0.125, 0.2197], ["As", 0.6151, 0.875, 0.2197], ["As", 0.885, 0.625, 0.2197], ["Ga", 0.0, 0.25, 0.1757], ["In", 0.25, 0.0, 0.1757], ["Ga", 0.0, 0.75, 0.1757], ["In", 0.25, 0.5, 0.1757], ["Ga", 0.5, 0.25, 0.1757], ["In", 0.75, 0.0, 0.1757], ["Ga", 0.5, 0.75, 0.1757], ["In", 0.75, 0.5, 0.1757], ["As", 0.1151, 0.125, 0.1318], ["As", 0.385, 0.375, 0.1318], ["As", 0.1151, 0.625, 0.1318], ["As", 0.385, 0.875, 0.1318], ["As", 0.6151, 0.125, 0.1318], ["As", 0.885, 0.375, 0.1318], ["As", 0.6151, 0.625, 0.1318], ["As", 0.885, 0.875, 0.1318], ["Ga", 0.9994, 0.9997, 0.0881], ["In", 0.2568, 0.2443, 0.0897], ["Ga", 0.0041, 0.5032, 0.0877], ["In", 0.2543, 0.747, 0.0859], ["Ga", 0.4988, 0.993, 0.0876], ["In", 0.7531, 0.2499, 0.0891], ["Ga", 0.5043, 0.4958, 0.0893], ["In", 0.7492, 0.7541, 0.0873], ["As", 0.1346, 0.383, 0.0477], ["As", 0.3897, 0.1216, 0.0444], ["As", 0.1277, 0.8924, 0.0431], ["As", 0.3913, 0.6117, 0.0444], ["As", 0.6214, 0.3737, 0.0453], ["As", 0.8836, 0.1257, 0.0442], ["As", 0.6115, 0.8713, 0.0407], ["As", 0.8934, 0.6376, 0.0429], ["Ga", 0.0166, 0.2567, 0.0106], ["In", 0.2275, 0.0507, 0.9968], ["Ga", 0.9949, 0.7866, 0.0032], ["In", 0.3074, 0.4454, 0.0016], ["Ga", 0.5116, 0.2412, 0.0011], ["In", 0.7114, 0.0375, 0.0028], ["Ga", 0.5142, 0.7176, 0.9987], ["In", 0.7389, 0.5222, 0.0059], ["P", 0.2411, 0.4367, 0.5827], ["O", 0.4806, 0.992, 0.6855], ["Y", 0.6873, 0.9366, 0.8002], ["Y", 0.2588, 0.9507, 0.766], ["O", 0.3617, 0.0335, 0.8165], ["P", 0.8844, 0.9541, 0.9406], ["O", 0.9501, 0.6673, 0.6192], ["O", 0.6868, 0.3699, 0.7312], ["O", 0.7317, 0.7651, 0.5042], ["P", 0.8817, 0.1493, 0.5983], ["O", 0.5081, 0.9413, 0.9409], ["P", 0.3493, 0.4958, 0.7647], ["P", 0.3961, 0.8791, 0.938], ["O", 0.453, 0.4867, 0.9042], ["P", 0.9025, 0.4027, 0.9446], ["O", 0.4167, 0.8734, 0.7465], ["O", 0.8409, 0.5178, 0.7458], ["O", 0.5722, 0.0711, 0.829], ["O", 0.1116, 0.4459, 0.5869], ["O", 0.2898, 0.3148, 0.5878], ["O", 0.5934, 0.9916, 0.748], ["O", 0.0429, 0.7383, 0.9536], ["O", 0.7936, 0.4799, 0.9455], ["Y", 0.4228, 0.3437, 0.5288], ["O", 0.2501, 0.0535, 0.5369], ["P", 0.021, 0.7828, 0.9108], ["O", 0.473, 0.173, 0.5561], ["O", 0.7388, 0.829, 0.5721], ["P", 0.9527, 0.3676, 0.8255], ["O", 0.1464, 0.7532, 0.6072], ["Y", 0.0951, 0.5613, 0.5196], ["O", 0.9884, 0.4009, 0.5123], ["O", 0.395, 0.7823, 0.969], ["O", 0.3995, 0.6017, 0.7877], ["O", 0.9308, 0.494, 0.8345], ["Y", 0.2478, 0.9779, 0.8736], ["O", 0.9994, 0.6849, 0.8833], ["O", 0.005, 0.1137, 0.7619], ["P", 0.2735, 0.083, 0.4937], ["O", 0.6651, 0.5314, 0.7825], ["P", 0.7159, 0.3045, 0.8501], ["O", 0.282, 0.7863, 0.664], ["O", 0.663, 0.8851, 0.8674], ["O", 0.9836, 0.6876, 0.5347], ["O", 0.2992, 0.5427, 0.7263], ["O", 0.2622, 0.3938, 0.8823], ["Y", 0.178, 0.6547, 0.6962], ["O", 0.1146, 0.1807, 0.9744], ["P", 0.4504, 0.1103, 0.8357], ["Y", 0.7539, 0.2565, 0.6802], ["Y", 0.0959, 0.5317, 0.8715], ["O", 0.5783, 0.8099, 0.7065], ["P", 0.3246, 0.4911, 0.9048], ["O", 0.3459, 0.8052, 0.5918], ["O", 0.8063, 0.0906, 0.5678], ["O", 0.3929, 0.1542, 0.6529], ["O", 0.1006, 0.2587, 0.7162], ["O", 0.954, 0.9409, 0.489], ["O", 0.3999, 0.1438, 0.7307], ["O", 0.9208, 0.992, 0.7084], ["O", 0.4158, 0.3988, 0.4646], ["O", 0.056, 0.3383, 0.8532], ["O", 0.0724, 0.589, 0.7507], ["O", 0.8142, 0.1635, 0.7334], ["Y", 0.9097, 0.8437, 0.5393], ["P", 0.5208, 0.9146, 0.7218], ["P", 0.7341, 0.3486, 0.5873], ["O", 0.261, 0.6807, 0.5075], ["Y", 0.6304, 0.5492, 0.9098], ["Y", 0.5428, 0.2644, 0.7605], ["O", 0.502, 0.5019, 0.5441], ["O", 0.6719, 0.3129, 0.6244], ["O", 0.4491, 0.4168, 0.7552], ["O", 0.6072, 0.1496, 0.9714], ["P", 0.2565, 0.8314, 0.6225], ["O", 0.1715, 0.0641, 0.4657], ["O", 0.6016, 0.5909, 0.4663], ["O", 0.6933, 0.2107, 0.8801], ["O", 0.404, 0.3225, 0.9773], ["Y", 0.3815, 0.6463, 0.5544], ["O", 0.9053, 0.9104, 0.9835], ["P", 0.4575, 0.1275, 0.6904], ["O", 0.853, 0.2919, 0.8412], ["O", 0.9837, 0.3425, 0.7835], ["O", 0.898, 0.8473, 0.9125], ["O", 0.3037, 0.5301, 0.6051], ["O", 0.4287, 0.1024, 0.8812], ["O", 0.2785, 0.5989, 0.8825], ["P", 0.7119, 0.4953, 0.7406], ["Y", 0.5624, 0.6813, 0.756], ["O", 0.9075, 0.3933, 0.4426], ["O", 0.103, 0.5788, 0.4551], ["O", 0.8447, 0.9997, 0.7801], ["O", 0.1997, 0.1532, 0.7749], ["O", 0.8608, 0.2857, 0.5903], ["O", 0.8244, 0.2647, 0.492], ["Y", 0.6071, 0.064, 0.9057], ["O", 0.6703, 0.3126, 0.55], ["O", 0.158, 0.6433, 0.8168], ["P", 0.118, 0.1512, 0.7391], ["P", 0.6533, 0.8212, 0.5384], ["O", 0.76, 0.9918, 0.9406], ["O", 0.6619, 0.2866, 0.8101], ["O", 0.299, 0.2145, 0.4919], ["Y", 0.0509, 0.205, 0.9112], ["O", 0.5263, 0.7625, 0.8299], ["P", 0.0912, 0.6885, 0.7801], ["O", 0.7709, 0.4733, 0.586], ["O", 0.2682, 0.5041, 0.9457], ["O", 0.3801, 0.0172, 0.4786], ["Y", 0.6401, 0.1215, 0.534], ["Y", 0.6664, 0.5629, 0.5304], ["O", 0.2179, 0.9572, 0.6233], ["P", 0.613, 0.7635, 0.865], ["O", 0.7951, 0.477, 0.4979], ["O", 0.0056, 0.4622, 0.9265], ["O", 0.2645, 0.4312, 0.7912], ["O", 0.9775, 0.7354, 0.7937], ["O", 0.1635, 0.7733, 0.7545], ["O", 0.1743, 0.1456, 0.8705], ["O", 0.1517, 0.0488, 0.7126], ["O", 0.0731, 0.5233, 0.6723], ["O", 0.266, 0.462, 0.5373], ["O", 0.9227, 0.3757, 0.9899], ["Y", 0.0012, 0.4266, 0.7219], ["Y", 0.8205, 0.6371, 0.8042], ["O", 0.8856, 0.2896, 0.9238], ["O", 0.7086, 0.672, 0.8594], ["Y", 0.0287, 0.0047, 0.6554], ["O", 0.9625, 0.0462, 0.9267], ["O", 0.654, 0.5747, 0.7113], ["O", 0.5715, 0.1908, 0.6948], ["O", 0.0434, 0.805, 0.669], ["O", 0.2951, 0.9654, 0.9463], ["O", 0.6973, 0.4211, 0.8678], ["O", 0.6129, 0.1293, 0.4684], ["O", 0.1068, 0.8685, 0.898], ["O", 0.8885, 0.3791, 0.6731], ["O", 0.5572, 0.7219, 0.9033], ["P", 0.0207, 0.7708, 0.6254], ["P", 0.8888, 0.0638, 0.7441], ["Y", 0.958, 0.479, 0.6247], ["O", 0.8459, 0.124, 0.6418], ["O", 0.6059, 0.9357, 0.5262], ["Y", 0.2387, 0.2749, 0.8269], ["O", 0.5613, 0.7299, 0.546], ["O", 0.709, 0.7665, 0.7814], ["O", 0.4285, 0.2313, 0.8193], ["O", 0.008, 0.1242, 0.5981], ["P", 0.8805, 0.3838, 0.4883], ["O", 0.9739, 0.8788, 0.6052], ["Y", 0.3284, 0.1252, 0.5915], ["O", 0.6148, 0.6178, 0.9749], ["O", 0.2384, 0.8662, 0.8226], ["O", 0.3662, 0.8395, 0.8954], ["Y", 0.3348, 0.7197, 0.8372]]}, "structure_after_r2scan": {"lattice_angstrom": [[11.782, 0.0, 0.0], [0.0, 11.782, 0.0], [0.0, 0.0, 33.519]], "sites_fractional": [["Ga", 0.0223, 0.9953, 0.4455], ["In", 0.2853, 0.2957, 0.4348], ["Ga", 0.0034, 0.5064, 0.4225], ["In", 0.2253, 0.7048, 0.4486], ["Ga", 0.4907, 0.0414, 0.4411], ["In", 0.7381, 0.2209, 0.4393], ["Ga", 0.4982, 0.4949, 0.4349], ["In", 0.6965, 0.7171, 0.441], ["As", 0.123, 0.3707, 0.389], ["As", 0.3833, 0.1412, 0.3904], ["As", 0.1214, 0.8595, 0.4009], ["As", 0.3803, 0.6285, 0.3968], ["As", 0.6215, 0.3672, 0.3954], ["As", 0.8962, 0.1166, 0.3985], ["As", 0.5983, 0.8827, 0.4013], ["As", 0.8696, 0.6423, 0.395], ["Ga", 0.996, 0.2435, 0.3512], ["In", 0.2462, 0.9947, 0.3543], ["Ga", 0.9997, 0.7549, 0.3524], ["In", 0.2554, 0.5055, 0.3497], ["Ga", 0.5063, 0.2553, 0.3491], ["In", 0.7503, 0.9966, 0.3551], ["Ga", 0.4967, 0.7537, 0.3529], ["In", 0.7508, 0.4996, 0.352], ["As", 0.1151, 0.125, 0.3075], ["As", 0.385, 0.375, 0.3075], ["As", 0.1151, 0.625, 0.3075], ["As", 0.385, 0.875, 0.3075], ["As", 0.6151, 0.125, 0.3075], ["As", 0.885, 0.375, 0.3075], ["As", 0.6151, 0.625, 0.3075], ["As", 0.885, 0.875, 0.3075], ["Ga", 0.0, 0.0, 0.2636], ["In", 0.25, 0.25, 0.2636], ["Ga", 0.0, 0.5, 0.2636], ["In", 0.25, 0.75, 0.2636], ["Ga", 0.5, 0.0, 0.2636], ["In", 0.75, 0.25, 0.2636], ["Ga", 0.5, 0.5, 0.2636], ["In", 0.75, 0.75, 0.2636], ["As", 0.1151, 0.375, 0.2197], ["As", 0.385, 0.125, 0.2197], ["As", 0.1151, 0.875, 0.2197], ["As", 0.385, 0.625, 0.2197], ["As", 0.6151, 0.375, 0.2197], ["As", 0.885, 0.125, 0.2197], ["As", 0.6151, 0.875, 0.2197], ["As", 0.885, 0.625, 0.2197], ["Ga", 0.0, 0.25, 0.1757], ["In", 0.25, 0.0, 0.1757], ["Ga", 0.0, 0.75, 0.1757], ["In", 0.25, 0.5, 0.1757], ["Ga", 0.5, 0.25, 0.1757], ["In", 0.75, 0.0, 0.1757], ["Ga", 0.5, 0.75, 0.1757], ["In", 0.75, 0.5, 0.1757], ["As", 0.1151, 0.125, 0.1318], ["As", 0.385, 0.375, 0.1318], ["As", 0.1151, 0.625, 0.1318], ["As", 0.385, 0.875, 0.1318], ["As", 0.6151, 0.125, 0.1318], ["As", 0.885, 0.375, 0.1318], ["As", 0.6151, 0.625, 0.1318], ["As", 0.885, 0.875, 0.1318], ["Ga", 0.9984, 0.9996, 0.0882], ["In", 0.2541, 0.2464, 0.0893], ["Ga", 0.0015, 0.5033, 0.0873], ["In", 0.2532, 0.7477, 0.086], ["Ga", 0.4964, 0.9928, 0.0863], ["In", 0.7515, 0.2516, 0.089], ["Ga", 0.5034, 0.4959, 0.0887], ["In", 0.7467, 0.7551, 0.0864], ["As", 0.1299, 0.3829, 0.0464], ["As", 0.3812, 0.1192, 0.0428], ["As", 0.1246, 0.8912, 0.0429], ["As", 0.3848, 0.6084, 0.0439], ["As", 0.6182, 0.3726, 0.0442], ["As", 0.8806, 0.1245, 0.0442], ["As", 0.6038, 0.8668, 0.0386], ["As", 0.8871, 0.6343, 0.0412], ["Ga", 0.008, 0.2579, 0.0097], ["In", 0.2132, 0.0516, 0.9951], ["Ga", 0.9919, 0.783, 0.0036], ["In", 0.3031, 0.4418, 0.9998], ["Ga", 0.5063, 0.2387, 0.0009], ["In", 0.7116, 0.0341, 0.0036], ["Ga", 0.5004, 0.7136, 0.9958], ["In", 0.7296, 0.5231, 0.0029], ["P", 0.2238, 0.432, 0.5817], ["O", 0.4389, 0.9821, 0.6821], ["Y", 0.6489, 0.9326, 0.7939], ["Y", 0.2405, 0.9636, 0.7637], ["O", 0.3057, 0.0709, 0.818], ["P", 0.8781, 0.9422, 0.9397], ["O", 0.9348, 0.6474, 0.607], ["O", 0.6427, 0.3654, 0.7288], ["O", 0.7146, 0.7605, 0.5033], ["P", 0.8224, 0.1349, 0.5991], ["O", 0.4833, 0.9329, 0.9406], ["P", 0.3049, 0.4839, 0.7661], ["P", 0.3716, 0.8702, 0.9368], ["O", 0.4207, 0.4818, 0.8993], ["P", 0.8738, 0.3781, 0.9436], ["O", 0.4001, 0.8748, 0.7483], ["O", 0.793, 0.5197, 0.7392], ["O", 0.5173, 0.0762, 0.8038], ["O", 0.0948, 0.4372, 0.5867], ["O", 0.2736, 0.3098, 0.5858], ["O", 0.5873, 0.9681, 0.7338], ["O", 0.0429, 0.7341, 0.9542], ["O", 0.7758, 0.4676, 0.9429], ["Y", 0.4111, 0.3404, 0.5295], ["O", 0.2323, 0.0501, 0.5347], ["P", 0.0085, 0.7609, 0.9109], ["O", 0.4491, 0.1621, 0.5566], ["O", 0.7135, 0.8427, 0.5692], ["P", 0.9143, 0.3582, 0.82], ["O", 0.1284, 0.7396, 0.6026], ["Y", 0.0799, 0.5764, 0.5209], ["O", 0.9612, 0.4239, 0.5164], ["O", 0.3735, 0.7723, 0.9673], ["O", 0.3596, 0.5917, 0.7866], ["O", 0.8964, 0.4856, 0.829], ["Y", 0.2176, 0.971, 0.8729], ["O", 0.9775, 0.6545, 0.8889], ["O", 0.9593, 0.1127, 0.755], ["P", 0.2609, 0.0821, 0.492], ["O", 0.6238, 0.5264, 0.7803], ["P", 0.6898, 0.2843, 0.8485], ["O", 0.2485, 0.7727, 0.6638], ["O", 0.6288, 0.8764, 0.8614], ["O", 0.9705, 0.7103, 0.5247], ["O", 0.2535, 0.5269, 0.7272], ["O", 0.2271, 0.3855, 0.8814], ["Y", 0.1395, 0.6427, 0.6956], ["O", 0.0977, 0.1783, 0.9721], ["P", 0.4229, 0.1161, 0.8318], ["Y", 0.6997, 0.2571, 0.6756], ["Y", 0.0709, 0.514, 0.8624], ["O", 0.5218, 0.7872, 0.6983], ["P", 0.2924, 0.4833, 0.9028], ["O", 0.3295, 0.7977, 0.5936], ["O", 0.7841, 0.0776, 0.5606], ["O", 0.3427, 0.1468, 0.655], ["O", 0.0607, 0.2576, 0.712], ["O", 0.9298, 0.956, 0.4841], ["O", 0.3559, 0.1167, 0.7323], ["O", 0.8823, 0.9911, 0.7004], ["O", 0.4085, 0.3951, 0.4642], ["O", 0.0293, 0.328, 0.8403], ["O", 0.0268, 0.5881, 0.7498], ["O", 0.7662, 0.1547, 0.726], ["Y", 0.8857, 0.8583, 0.5342], ["P", 0.4921, 0.9004, 0.7154], ["P", 0.6981, 0.3454, 0.5829], ["O", 0.2498, 0.684, 0.5086], ["Y", 0.6002, 0.537, 0.9075], ["Y", 0.5129, 0.2563, 0.7628], ["O", 0.4869, 0.5011, 0.5423], ["O", 0.6276, 0.3309, 0.6198], ["O", 0.3998, 0.3983, 0.7574], ["O", 0.5992, 0.1406, 0.9717], ["P", 0.2331, 0.8183, 0.622], ["O", 0.1613, 0.0662, 0.4627], ["O", 0.5842, 0.5959, 0.4638], ["O", 0.6677, 0.1722, 0.8695], ["O", 0.408, 0.3265, 0.9745], ["Y", 0.3664, 0.6411, 0.5553], ["O", 0.9047, 0.9076, 0.983], ["P", 0.4117, 0.115, 0.6912], ["O", 0.8289, 0.2848, 0.8456], ["O", 0.9109, 0.3311, 0.7769], ["O", 0.888, 0.8299, 0.9139], ["O", 0.2855, 0.5239, 0.6051], ["O", 0.4341, 0.0784, 0.8751], ["O", 0.242, 0.5897, 0.8808], ["P", 0.6643, 0.4916, 0.7377], ["Y", 0.5163, 0.6768, 0.7547], ["O", 0.9119, 0.3933, 0.4438], ["O", 0.1021, 0.5759, 0.4562], ["O", 0.8063, 0.9902, 0.7723], ["O", 0.1526, 0.1547, 0.7719], ["O", 0.8167, 0.2725, 0.5886], ["O", 0.8153, 0.2741, 0.4925], ["Y", 0.5941, 0.0523, 0.9112], ["O", 0.6355, 0.3032, 0.5457], ["O", 0.1224, 0.6471, 0.8143], ["P", 0.0754, 0.1501, 0.7352], ["P", 0.6316, 0.8195, 0.5357], ["O", 0.7526, 0.9774, 0.9404], ["O", 0.649, 0.285, 0.8061], ["O", 0.2883, 0.2132, 0.4912], ["Y", 0.0218, 0.2065, 0.9105], ["O", 0.4922, 0.7465, 0.8272], ["P", 0.0526, 0.6904, 0.7779], ["O", 0.7473, 0.4651, 0.5781], ["O", 0.2459, 0.4941, 0.9451], ["O", 0.3678, 0.0166, 0.4772], ["Y", 0.6107, 0.107, 0.5328], ["Y", 0.6488, 0.5647, 0.527], ["O", 0.1904, 0.943, 0.6224], ["P", 0.5828, 0.7528, 0.8612], ["O", 0.7721, 0.4836, 0.4892], ["O", 0.9768, 0.4085, 0.9169], ["O", 0.2181, 0.4284, 0.7945], ["O", 0.9404, 0.7382, 0.7928], ["O", 0.1248, 0.772, 0.7515], ["O", 0.1463, 0.1401, 0.8724], ["O", 0.1159, 0.0466, 0.71], ["O", 0.0326, 0.5148, 0.6701], ["O", 0.2502, 0.4614, 0.5369], ["O", 0.913, 0.3754, 0.9883], ["Y", 0.9524, 0.4213, 0.7185], ["Y", 0.7846, 0.6337, 0.798], ["O", 0.841, 0.2576, 0.9323], ["O", 0.6784, 0.6616, 0.8545], ["Y", 0.0107, 0.9787, 0.6549], ["O", 0.9536, 0.0318, 0.9223], ["O", 0.598, 0.5663, 0.7093], ["O", 0.5205, 0.1858, 0.6958], ["O", 0.011, 0.7795, 0.6626], ["O", 0.271, 0.9574, 0.9447], ["O", 0.657, 0.3878, 0.8725], ["O", 0.601, 0.1273, 0.4675], ["O", 0.0913, 0.8379, 0.8904], ["O", 0.8474, 0.3684, 0.6686], ["O", 0.5324, 0.7127, 0.9005], ["P", 0.9989, 0.7526, 0.6178], ["P", 0.8456, 0.059, 0.7367], ["Y", 0.9312, 0.4603, 0.6203], ["O", 0.74, 0.1173, 0.633], ["O", 0.578, 0.926, 0.5184], ["Y", 0.2127, 0.2583, 0.826], ["O", 0.5438, 0.7264, 0.5451], ["O", 0.6692, 0.7609, 0.7764], ["O", 0.4102, 0.2453, 0.8254], ["O", 0.9441, 0.1101, 0.6117], ["P", 0.8661, 0.3945, 0.4876], ["O", 0.9549, 0.8639, 0.5996], ["Y", 0.3045, 0.1208, 0.5906], ["O", 0.5991, 0.6112, 0.9715], ["O", 0.2299, 0.8708, 0.8187], ["O", 0.3416, 0.833, 0.894], ["Y", 0.3018, 0.7138, 0.8365]]}, "definitions": "The barrier for holes is the channel's valence edge less the insulator's, and that for electrons is the insulator's conduction edge less the channel's. By our own rule, the glass's valence edge passes over one filled level for every 20 anions, which in oxides usually puts it 0.2 to 0.7 eV under the highest, and with nitrogen can put it further. Its conduction edge passes over up to as many empty levels that are spread over fewer than ten atoms.", "run_times": ["r²SCAN and HSE06 on the channel's crystal in our DFT code (8 atoms): 279 s on 16 vCPUs (AMD EPYC).", "melt, quench and vibrations of the glass with PET-MAD, 6 runs (102 atoms): 1,425 to 1,885 s each on 4 vCPUs (Intel Xeon).", "r²SCAN relaxation of the glass in our DFT code, 6 runs (102 atoms): 264 to 601 s each on 16 vCPUs (AMD EPYC, Intel Xeon).", "levels of the glass in our DFT code, once with HSE06 and twice with dielectric-dependent PBE0, 6 runs (102 atoms): 169 to 308 s each on 16 vCPUs (AMD EPYC).", "melt and quench of the insulator on the channel with PET-MAD, 10 runs (244 atoms): 565 to 1,454 s each on 16 vCPUs (AMD EPYC, Intel Xeon).", "r²SCAN relaxation of the stack in our DFT code, 10 runs (244 atoms): 265 to 715 s each on 16 vCPUs (AMD EPYC, Intel Xeon)."]}